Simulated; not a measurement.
{"formula": "GeS2", "space_group": "I-42d", "property": "Raman spectrum", "method": {"name": "harmonic modes at Γ, from force constants, Born charges and Raman tensors by perturbation theory in r²SCAN, with Placzek's formula for a powder's areas at 532 nm and 300 K, off resonance", "program": "The DFT code, with our own scripts for the modes, their symmetries and their areas", "known_error": "In our tests on 40 insulators, half of 110 measured Raman lines were met within 1.4%, and nine in ten within 7%; the line of largest area was the one that is measured strongest in 8 of 10 crystals (whose spectra we took from memory), and no efficiency was set against a measured one."}, "notes": ["Strongest means of largest area. Widths aren't calculated, and a narrow line may stand taller.", "Only a few kinds of bond are examined in naming a mode's motion, so it may also stretch others.", "The remaining notes are on the crystal's structure and ground state.", "The measured crystal that matches it was made under high pressure, and may be only metastable at normal pressure.", "A real form can lie above another if it is made at high pressure or temperature. DFT can also misrank two forms, as r²SCAN puts rutile above anatase, and hcp Co above bcc.", "The gap in r²SCAN is typically 20 to 30% too narrow, by our tests."], "caution": "The crystal's structure or ground state is in some doubt; see the notes after the results.", "structure": {"cell": {"a": 5.676, "c": 9.018}, "sites": [["Ge", "4a", 0, 0, 0], ["S", "8d", 0.2283, 0.25, 0.125]], "relaxed_in": "r²SCAN", "starting_structure": "a measured one from the Crystallography Open Database"}, "values": {"lines_allowed_by_symmetry": 9, "strongest_line_cm-1": 299, "strongest_line_percent_of_area": 65, "strongest_line_efficiency_1e-9_per_cm_per_sr": 2100, "total_efficiency_1e-9_per_cm_per_sr": 3200, "lines": [{"frequency_cm-1": 102, "symmetry": "E", "area_percent_of_strongest": 24, "kinetic_energy_and_motion": "S 91%"}, {"frequency_cm-1": 156, "symmetry": "B2", "area_percent_of_strongest": 5, "kinetic_energy_and_motion": "S 72%, Ge 28%"}, {"frequency_cm-1": 162, "symmetry": "E", "area_percent_of_strongest": 13, "kinetic_energy_and_motion": "Ge 70%, S 30%"}, {"frequency_cm-1": 201, "symmetry": "B1", "area_percent_of_strongest": "<1", "kinetic_energy_and_motion": "Ge 79%, S 21%"}, {"frequency_cm-1": 299, "symmetry": "A1", "area_percent_of_strongest": 100, "kinetic_energy_and_motion": "S 100%"}, {"frequency_cm-1": 370, "symmetry": "B2", "area_percent_of_strongest": 4, "kinetic_energy_and_motion": "S 81%, Ge 19%; stretches Ge–S"}, {"frequency_cm-1": 373, "symmetry": "E", "area_percent_of_strongest": 3, "kinetic_energy_and_motion": "S 63%, Ge 37%; stretches Ge–S"}, {"frequency_cm-1": 376, "symmetry": "B1", "area_percent_of_strongest": 3, "kinetic_energy_and_motion": "S 79%, Ge 21%; stretches Ge–S"}, {"frequency_cm-1": 404, "symmetry": "E", "area_percent_of_strongest": 2, "kinetic_energy_and_motion": "S 70%, Ge 30%; stretches Ge–S"}], "optical_modes_by_where_symmetry_allows_them": {"Raman": "A1 + 2B1", "Raman and infrared": "2B2 + 4E", "neither Raman nor infrared": "2A2"}, "mean_electronic_permittivity": 5.32}, "ground_state": {"method": "r²SCAN", "program": "dft", "energy_above_hull_meV_per_atom": 7, "magnetic_order": "none"}, "notes_on_the_results": {"notes": ["In the vibration at 299 cm⁻¹, with the largest move of an atom taken as 0.1 Å, the first-order changes of length include +0.06 Å for Ge–S (2.23 Å long).", "Polar modes are given at their transverse frequencies, with only the Raman area that is scattered within about 15 cm⁻¹ of those. Their longitudinal and oblique waves scatter at other frequencies, up to 420 cm⁻¹, and are left out of the lines, the total and the shares.", "A separate calculation of its harmonic spectrum, by frozen waves, found no imaginary mode at its own wavevectors.", "The remaining notes are on the crystal's structure and ground state.", "Its volume ends 6% larger than in the measured structure from which it began, which is beyond the usual error.", "The crystal lies 7 meV per atom above another structure of this formula, a measured one (COD 2106673) in space group P2_1/c, whose strongest bonds, judged by their lengths, form layers."]}, "run_times": {"this_property": ["r²SCAN DFPT Γ-point phonons, permittivity and Born charges with their ground state (6 atoms, 75 k-points, further k-points of its own for the field's response): 14 s on 16 vCPUs (AMD EPYC).", "r²SCAN DFPT Raman tensors and χ⁽²⁾ with their ground state (6 atoms, 3×3×3 k-mesh, 4×4×4 k-mesh for the density and further k-points of its own for the field's response): 5 s on one H100 GPU.", "Together these used 3.7 vCPU-minutes and 5 s of an H100."]}}